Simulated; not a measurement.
{"formula": "C16H18Cu3N2O18P4", "space_group": "P-1", "property": "band gap", "method": {"name": "HSE06, without phonons or spin–orbit coupling", "program": "dft", "known_error": "In our tests on nine magnetic oxides of copper, HSE06's gap was always wider than the measured one, by 1.4 eV on average."}, "notes": ["Whether the gap is direct is judged in the zone of the magnetic cell, which is twice as large as the crystal's primitive cell and folds its bands.", "Excitations within a partly filled d shell can absorb light far below this gap.", "The remaining notes are on the crystal's structure and ground state.", "r²SCAN binds monovalent Cu in oxides too weakly against divalent Cu and the metal, by about 0.1 eV for each Cu atom in our test against measurement. So it makes Cu₂O unstable against CuO and Cu, though the real one is stable.", "r²SCAN+rVV10 can choose the wrong magnetic order, or give one to a crystal that really has none."], "structure": {"cell": {"a": 8.286, "b": 8.754, "c": 9.615, "alpha": 109.36, "beta": 100.13, "gamma": 108.46}, "sites": [["N", "2i", 0.2433, 0.5332, 0.1084], ["H", "2i", 0.1286, 0.5056, 0.6126], ["H", "2i", 0.1528, 0.8949, 0.4765], ["H", "2i", 0.157, 0.4098, 0.0922], ["H", "2i", 0.2098, 0.6483, 0.3216], ["H", "2i", 0.2823, 0.43, 0.8956], ["H", "2i", 0.3506, 0.9708, 0.922], ["H", "2i", 0.4236, 0.8638, 0.7698], ["H", "2i", 0.4246, 0.9504, 0.3728], ["H", "2i", 0.4918, 0.2824, 0.0644], ["Cu", "1a", 0, 0, 0], ["Cu", "2i", 0.2739, 0.2444, 0.5227], ["C", "2i", 0.1905, 0.9022, 0.6897], ["C", "2i", 0.279, 0.673, 0.2406], ["C", "2i", 0.3214, 0.5483, 0], ["C", "2i", 0.3735, 0.9663, 0.8126], ["C", "2i", 0.4002, 0.8379, 0.2682], ["C", "2i", 0.4459, 0.71, 0.0244], ["C", "2i", 0.4842, 0.4402, 0.4154], ["C", "2i", 0.4897, 0.8584, 0.1605], ["P", "2i", 0.0328, 0.7084, 0.7029], ["P", "2i", 0.0955, 0.071, 0.7282], ["O", "2i", 0.0097, 0.2262, 0.1457], ["O", "2i", 0.0992, 0.0119, 0.3765], ["O", "2i", 0.1131, 0.1374, 0.9009], ["O", "2i", 0.1248, 0.3898, 0.4444], ["O", "2i", 0.1327, 0.5864, 0.7173], ["O", "2i", 0.2098, 0.2228, 0.6979], ["O", "2i", 0.2139, 0.8502, 0.5409], ["O", "2i", 0.3979, 0.2768, 0.3704], ["O", "2i", 0.4527, 0.4846, 0.6654]], "relaxed_in": "r²SCAN+rVV10", "starting_structure": "a measured one from the Crystallography Open Database"}, "values": {"band_gap_eV": 4.05, "gap_type": "direct", "least_direct_gap_eV": 4.05, "sizes_of_the_largest_moments_within_atomic_spheres_μB": {"Cu": 0.78}}, "ground_state": {"method": "r²SCAN+rVV10", "program": "dft", "energy_above_hull_meV_per_atom": 210, "band_gap_eV": 1.71, "magnetic_order": "antiferromagnetic"}, "notes_on_the_results": {"notes": ["The remaining notes are on the crystal's structure and ground state.", "Its volume ends 5% smaller than in the measured structure from which it began. The calculation leaves out thermal and zero-point expansion."]}, "run_times": {"this_property": ["HSE06 single point with band energies (122 atoms, 4 k-points, bands at 2 k-points, spin-polarised): 89 s on 32 vCPUs (AMD EPYC)."]}}